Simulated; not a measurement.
{"material": "amorphous SiO₂/largely crystalline HfO₂ with an oxide layer of 50% Dy and 50% Zr, at 10.9×10¹⁴ cations/cm²", "family": "thinner and thicker dipole layers between amorphous silica and largely crystalline hafnia", "design": {"dopant": "Dy", "codopant": "Zr", "share": 50, "cations": 12}, "added_cations_1e14_per_cm2": {"Dy": 5.44, "Zr": 5.44}, "method": "Learned potentials made this structure. NEP89 quenched the two films, and PET-MAD relaxed them, and then, with every mass set to 25 u, melted the middle of the stack at 5000 K, held it at 3200 K for 4.5 ps, cooled it to 1400 K in 9 ps and then to 100 K, and relaxed it. r²SCAN in our DFT code at 500 eV (PAW, Γ point, dipole correction) then relaxed it for up to 12 steps, towards 0.12 eV/Å. Atoms tagged 0 stayed where the potentials put them, and those tagged 2 moved as one body. The undoped stacks' and crystalline oxides' values were calculated beforehand in our DFT code, with the same PAW files. A threshold shift is the vacuum step of a blank, which is the same stack with a layer of HfO₂, less this stack's. The learned potential is poor for open 4f shells, so it melted Y in place of Dy, and only the DFT relaxation tells the two apart. There Dy is trivalent, with its 4f electrons held in the core, so their levels are left out of the gap. The blank's layer has as many cations as this one. What HSE06 adds to the blank is taken from a blank with eight. No cell was tested for whether bonds still join the silica to the hafnia.", "check_against_measurements": "At this dose the method failed its check. With La, Al and Y, mean shifts from the blank were 0.37 V off, where predicting no shift gives 0.29, though the three came out in the measured order. From the stack with no layer, which wasn't the check's zero, they were 0.20 V off. The measured values were interpolated or scaled from other doses, and the other elements and quantities are unchecked at this one. Measured with Dy alone, in other stacks: about −0.25 V from a 1 nm cap, of which an unknown share reached the interface (Van Elshocht et al., Journal of Vacuum Science and Technology B 27, 209, 2009). No measured shift was compared for Zr.", "limits": "There is no silicon channel, gate metal or fixed charge, and the layer was put at the interface by hand. The potentials have no explicit long-range electrostatics. PET-MAD's energies favour large dipoles more than r²SCAN's do, so it probably exaggerates differences between layers. The slab's free faces can set its gap. The melt's height is fixed by an assumed volume for each oxide, which the added thickness mostly repeats.", "note": "This is one small glass. Its step scatters from glass to glass by 0.6 to 1.2 V, depending on the layer, so only the mean of many is a prediction. A state's shares are as our DFT code divides it among the atoms, and another division would give other shares.", "caution": "Some of these results are doubtful; see the notes after them.", "zero_of_the_shifts": "The blank only adds HfO₂ to HfO₂, which should shift nothing, yet its vacuum step lies 0.41 ± 0.05 V from that of the stack with no layer, for an unknown cause. So the zero of these shifts is unsure by about that much, and those from the blank were mostly more negative than the measured ones. This layer's mean shift is negative from the blank and positive from the stack with no layer, so the calculation doesn't show which way it moves a threshold.", "threshold_shift_of_all_cells_V": {"mean": -0.297, "standard_error": 0.068, "cells": 128, "mean_from_the_stack_with_no_layer": 0.113}, "r2SCAN": {"vacuum_step_hafnia_less_silica_eV": -2.216, "slab_gap_eV": 3.832, "highest_filled_state_shares": {"Si": 0.02, "O": 0.94, "Hf": 0.0, "Dy": 0.02, "Zr": 0.01}, "lowest_empty_state_shares": {"Si": 0.0, "O": 0.4, "Hf": 0.6, "Dy": 0.0, "Zr": 0.0}, "threshold_shift_V": -0.345, "largest_force_left_eV_per_angstrom": 0.111, "dopants": {"Dy": {"effective_coordination_number": 5.82, "oxygen_bond_angstrom": 2.297, "share_of_its_oxygens_on_Si": 0.3, "share_of_its_oxygens_on_Hf": 0.44}, "Zr": {"effective_coordination_number": 4.78, "oxygen_bond_angstrom": 2.059, "share_of_its_oxygens_on_Si": 0.29, "share_of_its_oxygens_on_Hf": 0.33}}, "Si_O_Si_bridges": 41, "oxygens_on_one_Si": 14, "O_O_bonds": 0}, "structure_from_the_learned_potentials": {"cell_angstrom": [10.5, 10.5, 31.0], "elements": "Si O O O O O Si Si Si O O Si O O O O Si O Si O O Si Si O O O Si O O Si O O Si Si O Si O Si O O Si Si Si O O O O O Si O O O O O O O O O Si O O O Si O Si O Si O O O Si O Hf Hf Hf O O O O O O O O O O O O Hf Hf Hf O O Hf Hf Hf O Hf Hf O Hf Hf O O O O O Hf O O O Hf Hf O Hf O O O Hf O Hf O O O O O O O O Hf O O O O O O Hf Hf Hf O Hf O O O O O O O O Dy Dy O O O Zr O O O Zr O Zr O O O O O O Dy O Zr O O Zr Dy Dy O Dy Zr", "tags": "111000101110100101011000000101000111100011001001010100101011011010010101222211222112211111121122212121211122111121112212211112222212212122211122111111111111111111111111111111111", "positions_angstrom": [[8.355, 5.646, 11.428], [8.976, 5.102, 10.041], [4.649, 9.359, 10.224], [1.648, 9.165, 5.828], [3.771, 7.743, 5.45], [7.476, 1.032, 6.091], [2.789, 2.236, 12.555], [8.667, 5.42, 8.504], [7.911, 8.496, 18.422], [1.895, 0.912, 12.364], [6.762, 5.451, 11.514], [5.131, 8.196, 6.237], [9.924, 1.811, 12.353], [7.151, 5.95, 8.384], [3.136, 3.356, 7.394], [8.022, 9.329, 12.853], [9.757, 3.975, 6.482], [9.198, 4.913, 12.61], [4.71, 3.02, 7.366], [5.787, 3.213, 11.616], [2.043, 4.468, 9.493], [0.182, 9.459, 6.444], [2.316, 7.725, 6.146], [6.136, 0.165, 8.113], [9.752, 8.157, 6.107], [8.655, 4.036, 7.67], [6.038, 0.501, 6.554], [3.338, 8.269, 12.591], [9.465, 2.635, 5.677], [2.594, 5.592, 10.614], [4.958, 1.707, 6.428], [1.26, 6.576, 5.727], [10.224, 6.617, 6.292], [4.621, 8.931, 11.871], [5.166, 4.896, 13.614], [5.001, 2.371, 10.452], [9.903, 7.569, 13.874], [5.891, 5.716, 7.396], [1.317, 1.88, 8.695], [0.708, 3.971, 7.199], [5.983, 10.17, 9.672], [5.403, 4.789, 12.047], [0.189, 0.71, 8.854], [9.818, 6.382, 7.863], [1.228, 8.334, 15.944], [0.458, 9.828, 8.02], [9.933, 0.17, 5.728], [5.954, 1.055, 10.556], [9.016, 1.282, 6.445], [1.919, 3.495, 13.129], [6.062, 6.858, 6.221], [0.098, 0.291, 10.39], [9.345, 1.273, 8.065], [4.539, 5.926, 8.287], [3.152, 7.039, 10.028], [2.402, 7.455, 7.757], [8.498, 7.268, 11.376], [9.585, 5.311, 5.554], [0.369, 0.583, 11.964], [4.012, 5.025, 11.248], [4.741, 8.423, 7.808], [5.933, 7.928, 11.952], [9.402, 9.111, 13.743], [5.104, 2.772, 8.91], [7.425, 8.456, 11.599], [5.697, 9.625, 5.731], [1.774, 3.389, 8.264], [1.431, 5.891, 11.684], [5.662, 4.224, 6.796], [7.783, 9.914, 19.265], [3.788, 7.325, 8.564], [7.287, 9.36, 10.226], [4.406, 4.524, 25.11], [7.906, 9.776, 25.128], [6.156, 1.86, 24.013], [7.906, 0.744, 23.736], [2.687, 7.33, 21.886], [2.843, 10.291, 15.182], [6.158, 8.482, 25.497], [4.407, 3.271, 23.525], [7.91, 8.526, 23.543], [6.286, 7.324, 21.884], [7.776, 2.373, 14.237], [6.154, 5.671, 25.543], [6.153, 0.425, 25.549], [9.701, 9.791, 20.995], [9.891, 3.281, 19.563], [2.77, 6.299, 20.131], [4.332, 9.058, 21.43], [6.065, 6.173, 20.149], [6.254, 9.895, 21.388], [4.406, 0.744, 23.728], [0.739, 7.556, 17.698], [0.808, 3.102, 21.282], [4.406, 9.778, 25.125], [0.906, 0.745, 23.729], [0.906, 4.525, 25.115], [8.162, 3.255, 21.455], [4.408, 8.524, 23.542], [6.142, 0.857, 19.692], [7.904, 4.524, 25.114], [10.392, 5.688, 17.932], [2.656, 0.428, 25.546], [7.47, 4.808, 20.366], [1.14, 9.537, 18.399], [4.278, 0.328, 20.243], [2.658, 7.114, 24.022], [9.652, 3.232, 25.488], [2.695, 2.324, 21.882], [0.87, 7.249, 19.942], [4.394, 3.211, 21.378], [0.766, 8.588, 21.451], [9.659, 8.484, 25.499], [7.916, 8.723, 21.435], [9.603, 1.064, 17.704], [6.138, 2.315, 21.885], [7.907, 5.999, 23.73], [9.655, 1.862, 24.017], [4.54, 7.74, 19.894], [9.658, 7.115, 24.023], [2.658, 5.673, 25.543], [2.384, 9.665, 21.031], [1.086, 1.428, 19.998], [9.547, 7.361, 21.903], [1.818, 4.616, 20.416], [2.657, 3.232, 25.481], [0.901, 3.272, 23.531], [9.657, 0.427, 25.55], [2.656, 1.861, 24.012], [7.906, 3.272, 23.528], [9.32, 8.292, 17.742], [9.656, 5.672, 25.543], [0.908, 5.997, 23.729], [4.04, 9.763, 17.738], [0.906, 8.523, 23.541], [9.615, 0.993, 19.643], [0.906, 9.779, 25.124], [6.157, 7.115, 24.022], [6.155, 3.23, 25.482], [2.512, 0.28, 19.094], [4.456, 5.177, 20.928], [7.751, 3.386, 17.057], [4.407, 5.997, 23.724], [2.656, 8.485, 25.495], [5.904, 0.585, 15.242], [2.421, 1.353, 17.403], [5.529, 5.591, 18.264], [5.103, 2.816, 19.522], [3.435, 4.304, 14.618], [0.747, 0.111, 16.252], [3.962, 2.196, 13.716], [4.501, 3.128, 16.348], [10.372, 4.63, 14.972], [2.844, 8.262, 14.55], [3.505, 2.266, 11.045], [4.982, 10.231, 12.695], [2.238, 6.233, 14.437], [0.467, 5.933, 13.489], [9.778, 4.468, 21.807], [4.581, 7.834, 17.565], [6.063, 1.282, 17.735], [7.846, 7.424, 19.743], [9.243, 9.95, 15.125], [9.662, 1.879, 21.889], [0.109, 9.762, 12.855], [7.82, 1.872, 20.012], [9.665, 5.714, 20.06], [2.742, 6.87, 18.148], [9.577, 3.061, 13.836], [4.336, 7.664, 15.651], [6.569, 8.248, 17.608], [4.208, 0.85, 16.241], [9.932, 3.628, 17.177], [7.905, 1.131, 16.082], [10.226, 2.067, 15.479], [6.02, 1.415, 13.213], [5.866, 3.538, 17.715]]}, "structure_after_r2SCAN": {"cell_angstrom": [10.5, 10.5, 31.0], "elements": "Si O O O O O Si Si Si O O Si O O O O Si O Si O O Si Si O O O Si O O Si O O Si Si O Si O Si O O Si Si Si O O O O O Si O O O O O O O O O Si O O O Si O Si O Si O O O Si O Hf Hf Hf O O O O O O O O O O O O Hf Hf Hf O O Hf Hf Hf O Hf Hf O Hf Hf O O O O O Hf O O O Hf Hf O Hf O O O Hf O Hf O O O O O O O O Hf O O O O O O Hf Hf Hf O Hf O O O O O O O O Dy Dy O O O Zr O O O Zr O Zr O O O O O O Dy O Zr O O Zr Dy Dy O Dy Zr", "tags": "111000101110100101011000000101000111100011001001010100101011011010010101222211222112211111121122212121211122111121112212211112222212212122211122111111111111111111111111111111111", "positions_angstrom": [[8.382, 5.716, 11.405], [9.001, 5.128, 10.04], [4.679, 9.408, 10.19], [1.648, 9.165, 5.828], [3.771, 7.743, 5.45], [7.476, 1.032, 6.091], [2.915, 2.138, 12.588], [8.667, 5.42, 8.504], [8.168, 8.728, 18.164], [1.992, 0.834, 12.365], [6.792, 5.497, 11.457], [5.131, 8.196, 6.237], [10.082, 1.892, 12.21], [7.151, 5.95, 8.384], [3.136, 3.356, 7.394], [7.997, 9.465, 12.804], [9.757, 3.975, 6.482], [9.239, 5.039, 12.6], [4.71, 3.02, 7.366], [5.859, 3.237, 11.584], [2.045, 4.453, 9.502], [0.182, 9.459, 6.444], [2.316, 7.725, 6.146], [6.136, 0.165, 8.113], [9.752, 8.157, 6.107], [8.655, 4.036, 7.67], [6.038, 0.501, 6.554], [3.316, 8.289, 12.421], [9.465, 2.635, 5.677], [2.604, 5.582, 10.603], [4.958, 1.707, 6.428], [1.26, 6.576, 5.727], [10.224, 6.617, 6.292], [4.642, 8.959, 11.81], [5.209, 4.954, 13.547], [5.065, 2.373, 10.443], [9.754, 7.674, 13.915], [5.891, 5.716, 7.396], [1.317, 1.88, 8.695], [0.708, 3.971, 7.199], [6.023, 10.187, 9.651], [5.444, 4.811, 11.988], [0.189, 0.71, 8.854], [9.818, 6.382, 7.863], [1.325, 8.52, 15.698], [0.458, 9.828, 8.02], [9.933, 0.17, 5.728], [6.037, 1.064, 10.556], [9.016, 1.282, 6.445], [2.054, 3.408, 13.11], [6.062, 6.858, 6.221], [0.154, 0.234, 10.376], [9.345, 1.273, 8.065], [4.539, 5.926, 8.287], [3.158, 7.033, 10.026], [2.402, 7.455, 7.757], [8.533, 7.337, 11.37], [9.585, 5.311, 5.554], [0.458, 0.587, 11.925], [4.039, 5.002, 11.203], [4.741, 8.423, 7.808], [5.962, 7.965, 11.909], [9.366, 9.231, 13.738], [5.104, 2.772, 8.91], [7.449, 8.513, 11.573], [5.697, 9.625, 5.731], [1.774, 3.389, 8.264], [1.451, 5.876, 11.688], [5.662, 4.224, 6.796], [8.021, 10.157, 18.975], [3.788, 7.325, 8.564], [7.33, 9.378, 10.182], [4.71, 4.802, 24.858], [8.21, 10.054, 24.876], [6.459, 2.137, 23.761], [8.21, 1.022, 23.483], [2.978, 7.59, 21.639], [2.926, 10.449, 15.014], [6.461, 8.76, 25.245], [4.71, 3.549, 23.273], [8.213, 8.804, 23.29], [6.565, 7.585, 21.639], [7.934, 2.459, 14.03], [6.457, 5.949, 25.29], [6.456, 0.703, 25.297], [9.971, 10.026, 20.74], [10.129, 3.53, 19.365], [3.054, 6.55, 19.884], [4.628, 9.322, 21.167], [6.34, 6.421, 19.897], [6.542, 10.155, 21.137], [4.71, 1.021, 23.476], [0.994, 7.746, 17.478], [1.104, 3.363, 21.026], [4.709, 10.056, 24.873], [1.209, 1.023, 23.476], [1.209, 4.803, 24.863], [8.454, 3.51, 21.195], [4.712, 8.801, 23.289], [6.412, 1.122, 19.424], [8.208, 4.801, 24.861], [10.672, 5.889, 17.718], [2.959, 0.706, 25.294], [7.754, 5.082, 20.154], [1.4, 9.767, 18.153], [4.556, 0.598, 19.994], [2.961, 7.392, 23.77], [9.956, 3.51, 25.236], [2.993, 2.596, 21.635], [1.153, 7.493, 19.708], [4.69, 3.482, 21.135], [1.054, 8.842, 21.196], [9.962, 8.762, 25.246], [8.184, 8.968, 21.183], [9.837, 1.327, 17.519], [6.433, 2.598, 21.65], [8.21, 6.277, 23.478], [9.959, 2.14, 23.765], [4.835, 8.009, 19.636], [9.961, 7.393, 23.771], [2.961, 5.95, 25.291], [2.666, 9.904, 20.751], [1.371, 1.689, 19.745], [9.839, 7.618, 21.659], [2.078, 4.884, 20.142], [2.961, 3.51, 25.228], [1.205, 3.55, 23.279], [9.96, 0.705, 25.298], [2.96, 2.139, 23.759], [8.209, 3.55, 23.276], [9.602, 8.505, 17.549], [9.959, 5.95, 25.291], [1.211, 6.274, 23.477], [4.27, 10.024, 17.476], [1.21, 8.8, 23.289], [9.901, 1.234, 19.445], [1.209, 10.057, 24.872], [6.46, 7.392, 23.769], [6.458, 3.508, 25.23], [2.783, 0.513, 18.814], [4.73, 5.442, 20.697], [7.968, 3.636, 16.823], [4.711, 6.275, 23.472], [2.96, 8.762, 25.243], [6.093, 0.696, 15.108], [2.602, 1.605, 17.148], [5.764, 5.845, 18.042], [5.405, 3.106, 19.292], [3.438, 4.445, 14.507], [0.88, 0.293, 16.069], [4.104, 2.131, 13.753], [4.63, 3.376, 16.16], [10.562, 4.754, 14.848], [2.976, 8.447, 14.395], [3.606, 2.196, 11.082], [4.971, 10.217, 12.711], [2.298, 6.402, 14.35], [0.48, 6.157, 13.472], [10.078, 4.723, 21.574], [4.848, 8.109, 17.314], [6.312, 1.593, 17.499], [8.1, 7.674, 19.496], [9.262, 10.124, 15.078], [9.964, 2.134, 21.65], [0.105, 9.81, 12.846], [8.099, 2.09, 19.802], [9.938, 5.973, 19.84], [3.014, 7.12, 17.919], [9.733, 3.173, 13.656], [4.509, 7.848, 15.433], [6.846, 8.463, 17.324], [4.317, 1.12, 15.891], [10.136, 3.814, 16.985], [8.063, 1.352, 15.951], [10.38, 2.214, 15.285], [6.222, 1.361, 13.066], [6.069, 3.8, 17.447]]}, "notes_on_the_results": {"known_limit": "Where our DFT code holds a lanthanide's 4f shell in the core, it uses pslibrary's PAW files with an added f projector. That projector was set by agreement with VASP, so a repeat in VASP isn't wholly independent. "}, "run_times": ["melt and quench of 2 cells with the learned potential PET-MAD, 64 runs (177 atoms): 2,281 to 5,021 s each on 4 vCPUs (AMD EPYC, Intel Xeon).", "r²SCAN relaxation in our DFT code, 128 runs (177 atoms): 111 to 1,542 s each on 16 vCPUs (AMD EPYC, Intel Xeon).", "HSE06 single point in our DFT code, 4 runs (177 atoms): 526 to 774 s each on 16 vCPUs (AMD EPYC)."]}